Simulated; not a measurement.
{"formula": "Ba3As2", "space_group": "I-42d", "property": "refractive index and optical absorption", "method": {"name": "r²SCAN+rVV10 by independent particles, moved to HSE06's gap, without excitons, local fields, phonons or spin–orbit coupling", "program": "dft", "known_error": "In our tests on 54 crystals with direct gaps over 1.2 eV, it missed the refractive index measured below the gap by 3% on average, while Abbe numbers were about a quarter too high, and absorption near the edge was often only half the measured."}, "caution": "Some of these results are doubtful; see the notes after them.", "values": {"refractive_index_at_long_wavelengths": 3.11, "electronic_permittivity": 9.65, "refractive_index_at_589_nm": 3.62, "refractive_index_at_589_nm_by_polarisation": {"across c": 3.61, "along c": 3.64}, "birefringence_at_long_wavelengths": 0.247, "birefringence_at_589_nm": 0.035, "abbe_number": null, "onset_of_direct_absorption_at_1_per_μm_eV": 0.77, "onset_above_band_gap_eV": 0.21, "onset_of_direct_absorption_at_10_per_μm_eV": 2.05, "direct_absorption_at_589_nm_per_μm": 11, "efficiency_of_an_ideal_solar_cell_0.5_μm_thick_by_direct_absorption_percent": 15.8}, "structure": {"cell": {"a": 9.971, "c": 29.869}, "sites": [["Ba", "16e", 0.0645, 0.1852, 0.0655], ["Ba", "16e", 0.0701, 0.1879, 0.3912], ["Ba", "16e", 0.0846, 0.1614, 0.7321], ["As", "8c", 0, 0, 0.1652], ["As", "8d", 0.3787, 0.25, 0.125], ["As", "16e", 0.139, 0.2407, 0.2885]], "relaxed_in": "r²SCAN+rVV10", "starting_structure": "a guess, made by putting other elements into another crystal's structure, and relaxing or resizing it with learned potentials"}, "ground_state": {"method": "r²SCAN+rVV10", "program": "dft", "energy_above_hull_meV_per_atom": 0, "magnetic_order": "none"}, "notes_on_the_results": {"notes": ["Every transition is moved up by 0.28 eV, which makes the least direct gap 0.56 eV, as in HSE06. That is also its band gap. The calculated cell is nearly 3 copies of a smaller one, whose bands it folds together, so the least direct gap here may be an indirect gap of that smaller cell.", "The transition across r²SCAN+rVV10's least direct gap, at Γ in this cell's folded zone, is weak: its Kane energy 2|p|²/m is 0.32 eV, as a mean over polarisations (0.48 across c and 0.00 along c). That is summed over the 2 transitions within about 0.03 eV of the lowest. The first transition at that point whose mean Kane energy is 1 eV or more lies 1.62 eV higher.", "Some polarisation reaches 1 per μm at 0.76 eV, and at 0.92 eV all of them do, a spread of 0.16 eV. By axis, it is first reached at 0.92 eV across c and 0.76 eV along c.", "Up to 8 eV, the mean ε₂, smoothed by 0.1 eV, has peaks of 3.2 at 1.1 eV, 11 at 2.6 eV and 9.5 at 4.7 eV.", "Light of 589 nm lies above the direct gap, so the index there is the real part of a complex one, which we haven't tested and which can change fast with the wavelength. The mean index rises by 0.0491 from 656 to 486 nm, for an Abbe number of 53.7, which doesn't count, since the crystal absorbs at or near those wavelengths.", "Sunlight (AM1.5G) offers 64.4 mA/cm² above the band gap of 0.56 eV, of which a film 500 nm thick on a mirror, with no reflection at its front, absorbs 59.0. With only the radiative loss of a perfect absorber with that gap, a film's efficiency would be 15.8%.", "Spin–orbit coupling, which is left out, narrows the band gap by 0.05 eV, and may move the onsets by as much.", "The onsets share the error of HSE06's gap. In our tests on 27 semiconductors to which it gave under 1 eV, HSE06 missed the measured gap by 0.2 eV on average.", "The remaining notes are on the crystal's structure and ground state.", "An estimate puts this formula's other structure higher. It rests on a stored DFT result in the DFT code's r²SCAN, shifted by a fit to the scale of the DFT code's r²SCAN+rVV10. Only the shift depends on a structure that a learned potential relaxed.", "In r²SCAN+rVV10, a gap as narrow as this crystal's is often half the real one, or less."]}, "run_times": {"this_property": ["HSE06 single point (40 atoms, 9 k-points): 2.1 min on 32 vCPUs (Intel Xeon).", "HSE06 single point with band energies (40 atoms, 9 k-points, bands at 3 k-points): 2.9 min on 32 vCPUs (Intel Xeon).", "r²SCAN+rVV10 single point with independent-particle optics (40 atoms, 32 k-points, 609 bands, k·p interpolation between the k-points): 3.1 min on 16 vCPUs (Intel Xeon).", "r²SCAN+rVV10 single point with independent-particle optics (40 atoms, 32 k-points, 1 k-point for the optics, 174 empty bands): 5.4 min on 16 vCPUs (Intel Xeon).", "Together these used 4.9 vCPU-hours."]}}